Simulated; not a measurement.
{"formula": "Hf2Ni2Ir4B", "space_group": "I4/mmm", "property": "magnetic moments under pressure", "method": {"name": "r²SCAN, from cells of slightly less and more volume with the shape and atoms relaxed, at 0 K", "program": "dft", "known_error": "In our tests of r²SCAN on three strongly magnetic metals, the net moment's fall with pressure was within 12% of the measured one in two of them, but three times too small in YFe₂, and in 29 crystals whose d ln m/d ln V was 1 or more, another meta-GGA found no magnetic order in half, and typically differed by a factor of two in the rest."}, "notes": ["The values leave out spin–orbit coupling."], "caution": "The crystal's structure or ground state is in some doubt; see the notes after the results.", "values": {"log_moment_slope_with_log_volume": 3.49, "hydrostatic_bulk_modulus_GPa": 260}, "structure": {"cell": {"a": 5.673, "c": 7.694}, "sites": [["Hf", "4d", 0, 0.5, 0.25], ["Ni", "4e", 0, 0, 0.2596], ["Ir", "8h", 0.2572, 0.2572, 0], ["B", "2a", 0, 0, 0]], "relaxed_in": "r²SCAN", "starting_structure": "a guess, made by putting other elements into another crystal's structure, and relaxing or resizing it with learned potentials"}, "ground_state": {"method": "r²SCAN", "program": "dft", "energy_above_hull_meV_per_atom": 0, "magnetic_order": "antiferromagnetic", "kind_of_order_is_decided_in_this_method": false}, "notes_on_the_results": {"notes": ["With 2% less and more volume (steps of 0.02 in ln V), and the shape and atoms relaxed, in the same magnetic order, the pressure changes by +5.44 and −4.96 GPa, which is a bulk modulus of 260 GPa. Each 1% of volume changes a by 0.32% and c by 0.37%.", "The integral of the spin density's size, which is 0.13 μB per atom, changes by −7.15% when squeezed and by +6.82% when stretched, so d ln m/d ln V is 3.49.", "The remaining notes are on the crystal's structure and ground state.", "The magnetic order is undecided, since the lowest states are too close to rank with confidence. DFT often gives a metal weak moments that the real one lacks, so this one's may not be real."]}, "run_times": {"this_property": ["r²SCAN relaxation in a fixed cell, 5 runs (9 atoms, 9×9×9 k-mesh, spin-polarised): from 31 s (2 steps) to 44 s (1 step) on 16 vCPUs, summing to 3.0 min."]}}